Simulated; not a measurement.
{"formula": "YPSe3S", "space_group": "P-1", "property": "band gap", "method": {"name": "HSE06, without phonons or spin–orbit coupling, but for the values that name the coupling", "program": "dft", "known_error": "In our tests on 150 semiconductors to which it gave 1 to 4 eV, HSE06 missed the measured gap by 0.3 eV on average, and was up to about 1 eV too narrow in ionic ones."}, "notes": ["HSE06's band edges were sought on its k-mesh, at points where the ground state's bands lie at or near their edges, and where its own levels pointed to a narrower gap. So a place that symmetry doesn't fix is usually taken from those bands, and is only rough.", "Coordinates of k are in the reciprocal axes of the conventional cell."], "caution": "The crystal's structure or ground state is in some doubt; see the notes after the results.", "values": {"band_gap_eV": 2.12, "gap_type": "indirect", "valence_top_at": "Γ", "conduction_bottom_at": "near k = (0.06, 0.02, 0.26)", "least_direct_gap_eV": 2.18, "least_direct_gap_at": "Γ", "band_gap_with_spin_orbit_eV": 2.09}, "structure": {"cell": {"a": 6.588, "b": 6.67, "c": 7.165, "alpha": 87.01, "beta": 87.03, "gamma": 85.32}, "sites": [["Y", "2i", 0.2052, 0.2227, 0.0638], ["P", "2i", 0.3025, 0.754, 0.7974], ["Se", "2i", 0.0904, 0.0224, 0.736], ["Se", "2i", 0.3792, 0.7657, 0.0959], ["Se", "2i", 0.4275, 0.2619, 0.3874], ["S", "2i", 0.1156, 0.5235, 0.7722]], "relaxed_in": "r²SCAN+rVV10", "starting_structure": "a calculated one from the Open Quantum Materials Database"}, "ground_state": {"method": "r²SCAN+rVV10", "program": "dft", "energy_above_hull_meV_per_atom": 11, "band_gap_eV": 1.57, "magnetic_order": "none"}, "notes_on_the_results": {"notes": ["At their nearest, the two edges' k-points lie 0.23 Å⁻¹ apart.", "The gap with spin–orbit coupling is HSE06's, less the 0.03 eV that the coupling takes from the gap in r²SCAN on this structure.", "The remaining notes are on the crystal's structure and ground state.", "Another structure of this formula, one from OQMD in space group P-1 too but with its atoms arranged differently, lies 9 meV per atom below the crystal."]}, "run_times": {"this_property": ["HSE06 single point with band energies (12 atoms, 36 k-points, bands at 11 k-points): 18 s on 16 vCPUs (AMD EPYC).", "r²SCAN single point (12 atoms, 36 k-points): 14 s on 4 vCPUs (AMD EPYC).", "r²SCAN single point (12 atoms, 144 k-points): 12 s on 16 vCPUs (AMD EPYC).", "r²SCAN single point with band energies, 2 runs (12 atoms, 36 k-points): 8 s (bands at 55 k-points) and 15 s (bands at 140 k-points) on 16 vCPUs (AMD EPYC).", "r²SCAN single point with band energies (12 atoms, 36 k-points, bands at 15 k-points): 16 s on 4 vCPUs (AMD EPYC).", "r²SCAN+SOC single point with band energies (12 atoms, 36 k-points, with a search for the band edges over many further k-points): 24 s on 16 vCPUs (AMD EPYC).", "Together these used 23 vCPU-minutes.", "Of these, the runs added for a study of the band edges with spin–orbit coupling (methods run: r²SCAN, r²SCAN+SOC) used 18 vCPU-minutes.", "A calculation may also rest on runs that weren't added for it."]}}